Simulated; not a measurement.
{"formula": "RhAg8", "space_group": "I4/mmm", "property": "optical response and colour of a metal", "method": {"name": "r²SCAN", "program": "dft", "known_error": "In our tests on 21 metals, its reflectance near 633 nm missed the measured one by 4 percentage points in the median, but by 19 to 28 in copper, TiN and AuAl₂, and in an earlier test by 38 in VN."}, "notes": ["The spectrum is that of independent particles, without local fields or spin–orbit coupling. The free electrons' damping isn't calculated, but taken as 0.1 eV. The transitions between bands are smeared by 0.1 eV, and their lifetimes, which would smooth peaks and dips, are left out.", "A reflectance is a flat surface's at normal incidence, and the colour is that of its mirror reflection in daylight. They and ε are means over polarisations. The film is free-standing and has that mean ε, and the sunlight is AM1.5G. The sphere is far smaller than the wavelength, and a value for a range is a mean over photon energy.", "r²SCAN puts the filled d bands of Ag too high, so any transitions from them begin too low, in a true metal by some tenths of an eV.", "The lowest plasmon is taken as the first energy at which ε₁ rises through zero with an ε₂ under 2, or under 5 if that zero is sharp."], "structure": {"cell": {"a": 8.584, "c": 4.109}, "sites": [["Rh", "2a", 0, 0, 0], ["Ag", "8h", 0.3358, 0.3358, 0], ["Ag", "8i", 0.3305, 0, 0]], "relaxed_in": "r²SCAN", "starting_structure": "a calculated one from the Alexandria database"}, "values": {"unscreened_plasma_energy_of_free_electrons_eV": 5.69, "least_unscreened_plasma_energy_over_polarisations_eV": 5.19, "polarisation_of_plasmon_and_onset": "across c", "lowest_plasmon_eV": null, "interband_onset_eV": null, "reflectance_percent": {"450 nm": 66, "550 nm": 74, "633 nm": 75, "650 nm": 74}, "permittivity_at_633_nm": {"ε1": -18, "ε2": 17}, "interband_ε2": {"0.5 eV": 50, "0.75 eV": 33, "1 eV": 39, "1.25 eV": 29, "1.5 eV": 27, "2 eV": 16, "3 eV": 5.2, "5 eV": 4.2}, "plasmonic_quality_−ε1/ε2_at_633_nm": 1.0, "colour_CIELAB": {"L*": 89, "a*": -1, "b*": 6, "C*": 6}, "sunlight_absorbed_by_an_opaque_piece_percent": 28, "daylight_through_a_10_nm_film_percent": 29, "width_of_hyperbolic_range_eV": 0.0, "absorption_of_a_small_sphere_in_water_um2_per_um3": {"400 to 700 nm": 24, "700 to 1350 nm": 4.0}, "mean_interband_ε2_from_800_to_2500_nm": 33}, "ground_state": {"method": "r²SCAN", "program": "dft", "energy_above_hull_meV_per_atom": 76, "magnetic_order": "none"}, "notes_on_the_results": {"notes": ["The free electrons' plasma energy is 5.69 eV (5.9 across c and 5.2 along c). The plasmon is given for light polarised across c, where the crystal conducts best. That polarisation's ε₁ first rises through zero at 7.46 eV, but with an ε₂ of 2.0 that is too damped to count as a plasmon. With such a loss a zero counts only if its width is under a fifth of its energy, and this one's width is 4.67 eV. That polarisation has no plasmon up to 24 eV.", "For light polarised across c, the ε₂ of the transitions between bands is already over 1 at 0.3 eV, the lowest energy that is looked at, so no onset is given.", "The absorption of a small sphere of it in water has no strong, clear peak between 0.5 and 5 eV, but rises to 82 μm² per μm³ by 5 eV. The sphere's plasmon needs ε₁ near −3.5 and a small ε₂."]}, "run_times": {"this_property": ["r²SCAN single point with independent-particle optics (9 atoms, 375 k-points, 137 bands, k·p interpolation between the k-points): 2.0 min on 4 vCPUs (Intel Xeon)."]}}